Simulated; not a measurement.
{"material": "amorphous Tb₂Ti₂O₇ on GaN", "family": "amorphous insulators on GaN and silicon carbide", "design": {"channel": "GaN", "host": "Tb", "guest": "Ti", "share": 0.5, "nitrogen": 0}, "what": "one cell of amorphous Tb₂Ti₂O₇", "formula": "Tb18Ti18O63", "method": "Quenched from the melt with the learned potential PET-MAD, which also gave the vibrations, and relaxed with its cell in r²SCAN (our DFT code). The gap with vibrations is from one snapshot, so its difference from the gap at rest is noisy. A gap is at Γ. It passes over one filled level for every 20 anions, and up to as many empty ones that are spread over fewer than ten atoms. The optical permittivity is from r²SCAN in VASP.", "check_against_measurements": {"summary": "Barriers for holes were compared with 18 photoemission values from three groups, mostly of simple oxides on GaN. A change of insulator within one group's values was 0.63 eV off, against 1.03 eV for predicting no change, but among the metal oxides alone it was hardly better than predicting no change. Barriers for electrons failed the same check (1.6 eV off, no better than no change), and oxynitrides, the interface's own dipole and the other properties are unchecked.", "properties": {"barrier for holes": {"bar": "missed, with an error in a change of 0.63 eV, where 0.5 was allowed and predicting no change gives 1.03", "least_change_taken_as_resolved": "0.65 eV"}}, "failed": {"barrier for electrons": "an error in a change of 1.63 eV, against a bar of 0.50 and 1.60 for predicting no change"}}, "known_limit": "Against 12 measured cases on GaN and SiC, ten of this method's conduction edges were within about 0.8 eV, as often high as low. MgO's was about 3 eV too low, and that of an oxide of Al and Ti 1.5 eV too high. So a change in the barrier for electrons between insulators was no better than predicting none. Where our DFT code holds a lanthanide's 4f shell in the core, it uses pslibrary's PAW files with an added f projector. That projector was set by agreement with VASP, so a repeat in VASP isn't wholly independent.", "caveats": ["The learned potential treated Tb as Y. DFT has Tb with its 4f shell in the core, so the edges leave out any 4f levels.", "By our own rule, a cell is partly crystallised if its cations' strongest Bragg peak is over half a perfect crystal's. Glassy ones have 0.15 to 0.4 of it, and some lie between.", "The hybrid's gaps of these glasses can miss those of real films by about 2 eV either way. Silica's is 9.9 eV against a measured 8.9 (Afanas'ev and Stesmans, 2000), and MgO's barriers on GaN are 2.3 eV for holes and 0.1 for electrons, against a measured 1.2 and 2.8 (Supardan and colleagues, 2019)."], "quench_ps": 13.8, "partly_crystallised": false, "density_g_cm3": 5.93, "optical_permittivity_zz": 4.34, "gap_ev": {"r2scan": 3.445, "hse06": 4.65, "dielectric_dependent_pbe0": 5.227, "dielectric_dependent_pbe0_with_vibrations": 4.921}, "cations": {"Tb": {"anions_around": 7.056, "median_bond_angstrom": 2.337}, "Ti": {"anions_around": 5.222, "median_bond_angstrom": 1.916}}, "largest_force_left_ev_angstrom": 0.06, "structure_from_learned_potential": {"lattice_angstrom": [[11.008, 0.0, 0.0], [0.0, 11.008, 0.0], [0.0, 0.0, 11.008]], "sites_fractional": [["Tb", 0.4794, 0.7678, 0.6317], ["O", 0.0864, 0.2135, 0.1296], ["O", 0.6798, 0.7545, 0.6033], ["Ti", 0.4036, 0.1647, 0.3116], ["Tb", 0.1762, 0.9498, 0.726], ["Ti", 0.7036, 0.44, 0.3527], ["Ti", 0.1363, 0.2168, 0.532], ["Tb", 0.7784, 0.8882, 0.7445], ["O", 0.0374, 0.1588, 0.3881], ["O", 0.1423, 0.0811, 0.885], ["O", 0.9833, 0.4701, 0.1096], ["Ti", 0.5815, 0.5238, 0.0844], ["O", 0.075, 0.6994, 0.1146], ["O", 0.8386, 0.2781, 0.0664], ["O", 0.7388, 0.3241, 0.8033], ["Ti", 0.5357, 0.9898, 0.8857], ["Ti", 0.4819, 0.6252, 0.3475], ["O", 0.6738, 0.8949, 0.9257], ["Tb", 0.6589, 0.2167, 0.1233], ["Ti", 0.8407, 0.9425, 0.1983], ["O", 0.0442, 0.2961, 0.6371], ["O", 0.3714, 0.0302, 0.8189], ["O", 0.4342, 0.3418, 0.777], ["O", 0.8641, 0.9033, 0.5584], ["Ti", 0.2877, 0.446, 0.3408], ["Tb", 0.3675, 0.7694, 0.0689], ["O", 0.0423, 0.6649, 0.3585], ["O", 0.2287, 0.4728, 0.7435], ["Ti", 0.7022, 0.7364, 0.9717], ["Tb", 0.9413, 0.3108, 0.2361], ["Tb", 0.3916, 0.5206, 0.8509], ["O", 0.858, 0.4812, 0.3252], ["O", 0.5788, 0.9943, 0.4946], ["O", 0.6087, 0.4125, 0.2039], ["Tb", 0.4245, 0.0628, 0.5966], ["Tb", 0.8728, 0.4364, 0.9371], ["O", 0.198, 0.5137, 0.2084], ["Tb", 0.6763, 0.8438, 0.4289], ["O", 0.8425, 0.1669, 0.565], ["O", 0.4716, 0.2299, 0.4519], ["Tb", 0.156, 0.0017, 0.2764], ["O", 0.565, 0.9316, 0.731], ["O", 0.2682, 0.6277, 0.9756], ["O", 0.585, 0.1467, 0.9309], ["O", 0.063, 0.0618, 0.6028], ["Ti", 0.8812, 0.2389, 0.7289], ["Ti", 0.9552, 0.7771, 0.46], ["O", 0.9575, 0.8813, 0.906], ["O", 0.2992, 0.0742, 0.4025], ["O", 0.547, 0.1159, 0.2552], ["O", 0.3388, 0.3115, 0.2334], ["O", 0.5451, 0.4169, 0.9688], ["Ti", 0.2408, 0.2604, 0.1004], ["O", 0.8449, 0.784, 0.3364], ["O", 0.1212, 0.7621, 0.7699], ["Ti", 0.178, 0.6785, 0.2727], ["Tb", 0.0638, 0.5742, 0.7106], ["O", 0.3199, 0.2101, 0.9627], ["O", 0.6737, 0.4179, 0.5195], ["O", 0.2006, 0.3595, 0.4428], ["O", 0.5408, 0.6756, 0.9725], ["O", 0.0535, 0.9058, 0.4232], ["O", 0.5778, 0.2024, 0.6645], ["O", 0.4491, 0.4661, 0.4024], ["O", 0.9847, 0.2745, 0.8615], ["O", 0.4581, 0.6198, 0.1826], ["Ti", 0.0757, 0.7773, 0.9344], ["O", 0.2557, 0.8194, 0.2351], ["Tb", 0.478, 0.3848, 0.5831], ["Tb", 0.9518, 0.1005, 0.9797], ["O", 0.8505, 0.0917, 0.7948], ["Tb", 0.8916, 0.6374, 0.1991], ["O", 0.7527, 0.274, 0.3104], ["Tb", 0.671, 0.1597, 0.4536], ["O", 0.9936, 0.973, 0.1565], ["O", 0.3261, 0.8911, 0.6204], ["O", 0.8968, 0.4727, 0.7375], ["Ti", 0.9396, 0.0455, 0.4898], ["O", 0.7868, 0.7942, 0.1137], ["O", 0.4866, 0.7643, 0.4311], ["Ti", 0.2904, 0.0393, 0.9701], ["O", 0.7707, 0.6944, 0.8286], ["O", 0.7758, 0.0496, 0.0988], ["O", 0.4944, 0.5737, 0.6847], ["O", 0.201, 0.3932, 0.9906], ["O", 0.2119, 0.877, 0.9739], ["O", 0.2897, 0.6158, 0.3856], ["O", 0.8033, 0.0174, 0.3534], ["Tb", 0.1931, 0.2823, 0.8062], ["O", 0.291, 0.0906, 0.1489], ["O", 0.93, 0.6633, 0.5818], ["Tb", 0.7552, 0.5732, 0.6486], ["O", 0.2654, 0.1899, 0.636], ["O", 0.4434, 0.9424, 0.0161], ["Ti", 0.5808, 0.2677, 0.8155], ["O", 0.0273, 0.5942, 0.9124], ["O", 0.6498, 0.6102, 0.346], ["Ti", 0.1309, 0.5374, 0.041], ["O", 0.7433, 0.5679, 0.0527]]}, "structure_after_r2scan": {"lattice_angstrom": [[10.859, 0.092, -0.254], [0.092, 11.043, -0.187], [-0.254, -0.187, 11.056]], "sites_fractional": [["Tb", 0.4795, 0.7636, 0.6588], ["O", 0.0828, 0.2247, 0.114], ["O", 0.6828, 0.7622, 0.6348], ["Ti", 0.4015, 0.1602, 0.3037], ["Tb", 0.1717, 0.9382, 0.7243], ["Ti", 0.7208, 0.4404, 0.3656], ["Ti", 0.136, 0.2157, 0.5292], ["Tb", 0.7826, 0.9148, 0.748], ["O", 0.042, 0.1629, 0.3834], ["O", 0.1339, 0.0802, 0.8809], ["O", 0.9887, 0.4744, 0.1012], ["Ti", 0.5794, 0.534, 0.109], ["O", 0.0785, 0.699, 0.1082], ["O", 0.8304, 0.2896, 0.0556], ["O", 0.7304, 0.3393, 0.7972], ["Ti", 0.5252, 0.99, 0.882], ["Ti", 0.4868, 0.6246, 0.3758], ["O", 0.6582, 0.87, 0.9058], ["Tb", 0.646, 0.2394, 0.1156], ["Ti", 0.8321, 0.9555, 0.1835], ["O", 0.0505, 0.3069, 0.6339], ["O", 0.3564, 0.0177, 0.8201], ["O", 0.446, 0.3298, 0.7937], ["O", 0.8689, 0.9064, 0.5613], ["Ti", 0.2941, 0.4472, 0.3446], ["Tb", 0.369, 0.7719, 0.0754], ["O", 0.0516, 0.6707, 0.3557], ["O", 0.2501, 0.4591, 0.727], ["Ti", 0.6973, 0.723, 0.9712], ["Tb", 0.9423, 0.3179, 0.2285], ["Tb", 0.4057, 0.5143, 0.8641], ["O", 0.8708, 0.4872, 0.3227], ["O", 0.5861, 0.0022, 0.4756], ["O", 0.6022, 0.4306, 0.2323], ["Tb", 0.4227, 0.05, 0.5747], ["Tb", 0.8607, 0.4531, 0.9295], ["O", 0.2116, 0.5194, 0.2039], ["Tb", 0.6804, 0.8358, 0.4523], ["O", 0.8519, 0.1678, 0.5619], ["O", 0.4608, 0.2323, 0.443], ["Tb", 0.1508, 0.9973, 0.2756], ["O", 0.5579, 0.9537, 0.7223], ["O", 0.2716, 0.6258, 0.9756], ["O", 0.5862, 0.1409, 0.9214], ["O", 0.0819, 0.0713, 0.5967], ["Ti", 0.8849, 0.266, 0.7159], ["Ti", 0.9584, 0.7717, 0.4636], ["O", 0.9486, 0.8705, 0.8809], ["O", 0.3044, 0.0635, 0.3948], ["O", 0.5487, 0.1286, 0.2457], ["O", 0.3351, 0.3111, 0.2348], ["O", 0.535, 0.4154, 0.0053], ["Ti", 0.2401, 0.2624, 0.0956], ["O", 0.8378, 0.7724, 0.3459], ["O", 0.1259, 0.746, 0.7644], ["Ti", 0.1868, 0.6812, 0.2721], ["Tb", 0.0646, 0.5516, 0.6972], ["O", 0.3231, 0.1998, 0.9665], ["O", 0.701, 0.3896, 0.517], ["O", 0.2151, 0.3683, 0.4534], ["O", 0.5325, 0.6671, 0.9813], ["O", 0.0501, 0.9085, 0.4219], ["O", 0.5701, 0.1986, 0.6426], ["O", 0.4476, 0.4652, 0.4219], ["O", 0.9878, 0.2866, 0.8555], ["O", 0.4788, 0.6472, 0.2102], ["Ti", 0.073, 0.7676, 0.92], ["O", 0.2587, 0.822, 0.2379], ["Tb", 0.4085, 0.3689, 0.596], ["Tb", 0.9419, 0.1205, 0.9723], ["O", 0.8365, 0.1131, 0.79], ["Tb", 0.9007, 0.6431, 0.1989], ["O", 0.7599, 0.277, 0.2996], ["Tb", 0.6687, 0.1763, 0.4466], ["O", 0.9855, 0.9848, 0.1438], ["O", 0.3213, 0.8823, 0.6197], ["O", 0.891, 0.4536, 0.7172], ["Ti", 0.9379, 0.0431, 0.4793], ["O", 0.7911, 0.7995, 0.1064], ["O", 0.4859, 0.7641, 0.4618], ["Ti", 0.2812, 0.0331, 0.9739], ["O", 0.7637, 0.6362, 0.8512], ["O", 0.7631, 0.062, 0.0886], ["O", 0.5041, 0.5634, 0.6934], ["O", 0.2124, 0.3933, 0.9844], ["O", 0.2036, 0.8724, 0.9709], ["O", 0.2971, 0.6209, 0.3897], ["O", 0.8154, 0.0212, 0.348], ["Tb", 0.1992, 0.2722, 0.8079], ["O", 0.2811, 0.0892, 0.1483], ["O", 0.9323, 0.6593, 0.577], ["Tb", 0.7284, 0.5608, 0.6453], ["O", 0.2833, 0.2062, 0.6276], ["O", 0.4396, 0.9417, 0.0156], ["Ti", 0.592, 0.2493, 0.7946], ["O", 0.0309, 0.5842, 0.8983], ["O", 0.6559, 0.6042, 0.4166], ["Ti", 0.134, 0.5373, 0.0367], ["O", 0.7397, 0.5695, 0.0765]]}, "run_times": ["r²SCAN and HSE06 on the channel's crystal in our DFT code (4 atoms): 11 s on 16 vCPUs (Intel Xeon).", "melt, quench and vibrations of the glass with PET-MAD, 6 runs (99 atoms): 1,045 to 2,031 s each on 4 vCPUs (AMD EPYC, Intel Xeon).", "r²SCAN relaxation of the glass in our DFT code, 6 runs (99 atoms): 206 to 1,854 s each on 16 vCPUs (Intel Xeon).", "levels of the glass in our DFT code, once with HSE06 and twice with dielectric-dependent PBE0, 6 runs (99 atoms): 380 to 604 s each on 16 vCPUs (Intel Xeon).", "melt and quench of the insulator on the channel with PET-MAD, 10 runs (287 atoms): 563 to 1,709 s each on 16 vCPUs (AMD EPYC, Intel Xeon).", "r²SCAN relaxation of the stack in our DFT code, 10 runs (377 atoms): 482 to 1,513 s each on 16 vCPUs (Intel Xeon)."]}